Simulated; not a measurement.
{"series": "Guests put into the same voids of amorphous Ta₅₀C₂₅N₂₅, in which only the guest changes", "guest": "Al", "host": "amorphous Ta₅₀C₂₅N₂₅", "what": "One extra Al atom, put in turn into each cell's roomiest void and the roomiest that lies 4.5 Å or more from that, and the lowest way that was found out of the place in which it comes to rest. That can be the site of a host atom, which it has pushed away. These are single hops, often uphill or with neighbours moving too, and not a path across the film.", "method": "Plane-wave PAW DFT in our DFT code, in neutral cells at the host's own lattice, with a Gaussian smearing of 0.1 eV and no vibrational terms. r²SCAN relaxed the atoms to about 0.025 eV/Å, and ran climbing-image elastic bands to 0.06, at the one k-point (¼, ¼, ¼) and without the program's default test that a top has only one unstable direction. Its energies are single points with a search for lower electronic states, on a shifted 2×2×2 mesh, with a smooth cutoff centred on 510 eV, and are extrapolated to no smearing. PBEsol and RPBE have the same structures, scaled to the host's volume in that functional, with no relaxation or search of their own, so a very low barrier can come out negative. They start from r²SCAN's state, or for a foreign guest from V to Ni afresh, with a moment on it.", "search": "The learned potential PET-MAD-S 1.6 let the guest fall, up to six times, to any lower state that it found within 2 Å or behind a barrier under 0.3 eV. It then pulled it in up to 16 directions until it rested in a well 2 Å or more away, and relaxed up to six of those paths. r²SCAN ran up to four of the lowest. From r²SCAN's start, another learned potential then made bands to up to 32 points around the guest, and r²SCAN ran up to three of the lowest. Where r²SCAN met a lower start, both searches proposed again from there, for up to six rounds in all. r²SCAN's lowest band from the last start that moves the guest 1.8 Å or more is given, with any that ends in a well preferred. In 2 of the voids a like guest's result pointed to a much lower path or site, so its path, or its whole structure with this guest in its place, was tried too, with more rounds from any lower start. ", "definitions": "The solution energy is the cell's with the guest, less the host's and that of an atom of the guest's element. Where the host relaxed to a lower state once the guest was taken out, that state is the reference (host_settled_by_eV). The barrier is the path's top over its start, and the top over the element is the sum of those two. Any settling of the glass along the path counts in its top and end. An element's reference is its crystal, relaxed in each functional: face-centred cubic Al. A rate is (kT/h) exp(−barrier/kT), with that prefactor assumed, for a guest that is already at the start. It ignores the hop back, and so is no rate of diffusion. Neighbours lie within 0.45 Å of the sum of the two covalent radii. Charges and volumes are Bader's, and are null where the program warned of unstable basins at or beside the guest, and for Be, whose charges proved erratic. Moments are Hirshfeld's, and in a host that is otherwise no magnet a small one on the cell alone may be an artefact. atoms_near lists those within 3.6 Å of the guest, by their x, y and z from it in Å. band is at the one k-point, and gives each image's distance of the guest from its start in Å, and its energy in eV. Of the other bands, an unfinished one was usually stopped as too high, so its top is no saddle, and one to no well ends under 0.05 eV below its top. band's_warnings are the program's own codes. estimated_change_at_a_relaxed_volume_eV comes from the pressures and the bulk modulus, and isn't included in any value.", "lab_check": "This missed its check. It rests on three loose measurements of Cu's activation energy, with a mark of 25% on average. The last probably includes the energy of solution, and our mean top over the element is 58% under it. We found no value that we could use for amorphous Ta–N, Ta–Si–N, Ti–Si–N, W–N or a carbide. In 32 scored cases in metallic glasses the same barrier was on average 53% off, and too low in all. So these single hops' barriers and rates shouldn't be taken for those of long-range diffusion. No solution energy was checked.", "known_errors": "Sites differ, so in nitrides and carbides a case's mean solution energy has a standard error of about 0.24 eV (34% of its typical size), and its mean barrier one of 0.23 eV (18%). In other hosts those are 0.16 eV (26%) and 0.18 eV (16%). A missed path leaves a barrier too high, and a missed site leaves a solution energy too high and usually its barrier too low. A settling of the glass that no run exposed counts as binding, and leaves a solution energy too low. The later rounds of the search lowered the first round's top by over 0.1 eV in 161 of 791 voids. In 5% of hops the motion across the top is chiefly the host's, so the barrier of the guest's own step may differ. In 15 cases, a search twice as hard from another seed moved 90 solution energies by a mean of 0.24 eV (31% of their mean size): 22 down and 14 up by over 0.1 eV, and at worst by 2.0. It moved 88 barriers by a mean of 0.29 eV (22% of their mean size): 22 down and 24 up by over 0.1 eV, and at worst by 2.5. It moved those 15 cases' mean barriers by a mean of 0.16 eV (12% of their mean size). Going from the one k-point to the mesh moved 1309 barriers of voids and vacancies by a mean of 0.05 eV (5% of their mean size), and a 3×3×3 mesh then moved 16 voids' barriers by a mean of 0.02 eV (1% of their mean size). VASP's r²SCAN, on the same structures, differed from 23 barriers by a mean of 0.005 eV (0.5% of their mean size). The test of a top's order left 13 voids' barriers unchanged, 12 of them in metallic glasses. Three more, in trial cells of nitrides, gave no comparison, as the repeat found a lower start. No larger cell was tried.", "the_host": {"cells": "3 periodic cells with no surface, chosen from four or five for a low energy and no strong Bragg peak, though so small a cell can be partly ordered or demixed. Learned potentials quenched them from the melt (NEP89, under 1 GPa, at about 800 K/ps; PET-MAD-S 1.6 at about 400 K/ps), with springs to keep hot anions from pairing. The learned PET-MAD-S 1.6 annealed each briefly and kept whichever of 370 or more local disturbances, swaps of unlike atoms among them, lowered it, and r²SCAN relaxed it to about zero stress. Such a glass can still settle further, and a deposited film can be more porous, less pure or crystalline.", "atoms_in_a_cell": {"C": 28, "N": 28, "Ta": 56}, "in_r²SCAN_without_spin": {"density_g_cm3": 13.26, "one_cell's_rough_bulk_modulus_GPa": 240, "states_at_the_Fermi_level_per_eV_and_atom": 0.29, "mean_Bader_charges_e": {"C": -1.75, "N": -1.7, "Ta": 1.73}}}, "over_the_voids": {"solution_energy_eV": {"count": 6, "mean": {"r²SCAN": 0.1, "PBEsol": -0.11, "RPBE": 0.18}, "r²SCAN's_range": [-0.61], "r²SCAN's_standard_error": 0.28, "methods'_agreement_beyond_0.05_eV": {"on_each_member's_sign": {"agree": 4, "disagree": 1, "too_close_to_tell": 1}, "on_each_pair's_order": {"agree": 12, "disagree": 1, "too_close_to_tell": 2}}}, "barrier_eV": {"count": 6, "mean": {"r²SCAN": 1.87, "PBEsol": 1.78, "RPBE": 1.69}, "r²SCAN's_range": [0.57], "r²SCAN's_standard_error": 0.32, "methods'_agreement_beyond_0.05_eV": {"on_each_member's_sign": {"agree": 6, "disagree": 0}, "on_each_pair's_order": {"agree": 13, "disagree": 1, "too_close_to_tell": 1}}}, "top_over_the_element_eV": {"count": 6, "mean": {"r²SCAN": 1.97, "PBEsol": 1.67, "RPBE": 1.87}, "r²SCAN's_range": [1.47, 2.49], "r²SCAN's_standard_error": 0.18, "methods'_agreement_beyond_0.05_eV": {"on_each_member's_sign": {"agree": 6, "disagree": 0}, "on_each_pair's_order": {"agree": 12, "disagree": 1, "too_close_to_tell": 2}}}}, "voids": [{"cell": 1, "solution_energy_eV": {"r²SCAN": 0.9, "PBEsol": 0.44, "RPBE": 0.93}, "barrier_eV": {"r²SCAN": 0.57, "PBEsol": 0.63, "RPBE": 0.42}, "top_over_the_element_eV": {"r²SCAN": 1.47, "PBEsol": 1.07, "RPBE": 1.36}, "end_over_start_eV": {"r²SCAN": 0.14, "PBEsol": 0.11, "RPBE": 0.11}, "log10_of_the_hop's_rate_per_s": {"100 °C": {"r²SCAN": 5.2, "PBEsol": 4.4, "RPBE": 7.2, "spread": 2.8}, "400 °C": {"r²SCAN": 8.9, "PBEsol": 8.4, "RPBE": 10.0, "spread": 1.6}}, "in_r²SCAN": {"start's_distance_from_the_void_Å": 0.2, "at_the_start": {"neighbours": {"C": {"count": 1, "shortest_Å": 2.1, "mean_Å": 2.1}, "N": {"count": 3, "shortest_Å": 2.01, "mean_Å": 2.1}, "Ta": {"count": 8, "shortest_Å": 2.71, "mean_Å": 2.87}}, "charge_e": 1.99, "volume_Å³": 6.0, "moment_μB": 0.0}, "host_atoms_displaced_over_1_Å_at_the_start": {}, "rise_in_the_cell's_pressure_on_insertion_GPa": 0.49, "estimated_change_at_a_relaxed_volume_eV": {"solution_energy": -0.01, "barrier": -0.03}, "at_the_top": {"neighbours": {"C": {"count": 2, "shortest_Å": 1.95, "mean_Å": 2.1}, "Ta": {"count": 7, "shortest_Å": 2.57, "mean_Å": 2.85}}, "charge_e": 1.48, "volume_Å³": 8.3, "moment_μB": 0.0, "atoms_near": "C 0.17 -1.71 0.92; C 0.93 -0.23 -2.03; Ta 0.01 1.71 -1.92; Ta 1.81 -1.75 -0.63; C 2.28 0.34 1.27; Ta -1.64 1.96 0.86; Ta -1.76 -0.74 2.07; N -0.42 1.19 2.63; Ta 1.05 -0.48 2.71; N -2.90 0.28 0.48; Ta 1.28 2.33 1.47; C -0.06 3.10 0.01; N -1.78 0.03 -2.66; Ta -0.46 -1.74 -2.78; C 3.19 1.25 0.70; Ta 2.83 0.79 -1.93; Ta -3.04 0.99 -1.52; Ta -1.16 -3.33 0.44"}, "moving_most_across_the_top": "the guest", "at_the_end": {"neighbours": {"C": {"count": 2, "shortest_Å": 1.95, "mean_Å": 2.01}, "N": {"count": 1, "shortest_Å": 2.07, "mean_Å": 2.07}, "Ta": {"count": 6, "shortest_Å": 2.68, "mean_Å": 2.78}}, "charge_e": 1.71, "volume_Å³": 7.6, "moment_μB": 0.0}, "jump_Å": 2.35, "neighbours_left_behind": 7, "other_atoms_that_moved_over_1_Å": ["Ta 1.1", "Ta 1.1"], "band": [[0.0, 0.0], [0.6, 0.23], [1.4], [1.8, 0.42], [1.9, 0.08], [1.9, 0.03], [1.9, 0.28], [2.0, 0.3], [2.1, 0.21], [2.2, 0.08], [2.4, 0.02]], "other_bands'_tops_eV": ["2.61 (unfinished)", "2.74 (unfinished)", "3.00 (unfinished)"], "moved_with_spin": false, "rise_in_the_cell's_pressure_from_start_to_top_GPa": 0.79}}, {"cell": 1, "solution_energy_eV": {"PBEsol": -0.47, "RPBE": -0.02}, "barrier_eV": {"PBEsol": 2.45, "RPBE": 2.41}, "top_over_the_element_eV": {"r²SCAN": 2.49, "PBEsol": 1.98, "RPBE": 2.39}, "end_over_start_eV": {"PBEsol": 2.26, "RPBE": 2.17}, "log10_of_the_hop's_rate_per_s": {"100 °C": {"r²SCAN": -24.4, "PBEsol": -20.3, "RPBE": -19.6, "spread": 4.8}, "400 °C": {"r²SCAN": -7.5, "PBEsol": -5.2, "RPBE": -4.9, "spread": 2.6}}, "host_settled_by_eV": {"r²SCAN": 0.26}, "in_r²SCAN": {"start's_distance_from_the_void_Å": 0.8, "at_the_start": {"neighbours": {"C": {"count": 1, "shortest_Å": 2.04, "mean_Å": 2.04}, "N": {"count": 3, "shortest_Å": 1.91, "mean_Å": 1.97}, "Ta": {"count": 10, "shortest_Å": 2.77, "mean_Å": 3.01}}, "charge_e": 2.31, "volume_Å³": 4.4, "moment_μB": 0.0}, "host_atoms_displaced_over_1_Å_at_the_start": {"C": 1, "N": 2, "Ta": 1}, "rise_in_the_cell's_pressure_on_insertion_GPa": 0.61, "estimated_change_at_a_relaxed_volume_eV": {"solution_energy": 0.04, "barrier": 0.02}, "at_the_top": {"neighbours": {"C": {"count": 1, "shortest_Å": 2.42, "mean_Å": 2.42}, "N": {"count": 3, "shortest_Å": 1.8, "mean_Å": 1.95}, "Ta": {"count": 6, "shortest_Å": 2.56, "mean_Å": 2.8}}, "charge_e": 2.38, "volume_Å³": 4.1, "moment_μB": 0.0, "atoms_near": "N -0.30 1.57 0.82; N 0.26 -1.44 -1.13; N -0.47 -0.95 1.93; N -2.28 -0.72 -0.23; C 2.25 -0.24 0.86; Ta 1.34 -2.11 0.55; N 0.95 1.34 -2.12; Ta -2.30 0.54 1.34; Ta 0.80 0.65 2.54; Ta -0.35 -0.25 -2.71; Ta -0.75 2.54 -1.18; Ta -1.68 -2.48 -0.98"}, "moving_most_across_the_top": "the guest", "at_the_end": {"neighbours": {"N": {"count": 4, "shortest_Å": 1.82, "mean_Å": 1.9}, "Ta": {"count": 6, "shortest_Å": 2.55, "mean_Å": 2.78}}, "charge_e": 2.43, "volume_Å³": 3.7, "moment_μB": 0.0}, "jump_Å": 2.44, "neighbours_left_behind": 9, "other_atoms_that_moved_over_1_Å": ["Ta 1.7"], "band": [[0.0, 0.0], [0.4, 0.14], [0.5], [0.5, 0.69], [0.6, 0.82], [0.5, 0.32], [0.6, 0.2], [0.6, 0.36], [1.2, 1.34], [1.9, 2.63], [2.4, 2.33]], "other_bands'_tops_eV": ["2.86", "3.22", "3.55 (unfinished)", "3.88 (unfinished)", "3.88 (unfinished)"], "proposed_paths_that_gave_no_band": 1, "moved_with_spin": false, "rise_in_the_cell's_pressure_from_start_to_top_GPa": 0.59}}, {"cell": 2, "solution_energy_eV": {"r²SCAN": -0.61, "PBEsol": -0.46, "RPBE": -0.54}, "barrier_eV": {"PBEsol": 2.3, "RPBE": 2.34}, "top_over_the_element_eV": {"r²SCAN": 1.85, "PBEsol": 1.84, "RPBE": 1.8}, "end_over_start_eV": {"r²SCAN": 1.62, "PBEsol": 1.58, "RPBE": 1.38}, "log10_of_the_hop's_rate_per_s": {"100 °C": {"r²SCAN": -20.4, "PBEsol": -18.2, "RPBE": -18.8, "spread": 2.2}, "400 °C": {"r²SCAN": -5.3, "PBEsol": -4.1, "RPBE": -4.4, "spread": 1.2}}, "in_r²SCAN": {"start's_distance_from_the_void_Å": 0.8, "at_the_start": {"neighbours": {"C": {"count": 2, "shortest_Å": 2.04, "mean_Å": 2.1}, "N": {"count": 2, "shortest_Å": 1.91, "mean_Å": 1.99}, "Ta": {"count": 10, "shortest_Å": 2.59, "mean_Å": 3.02}}, "charge_e": 2.27, "volume_Å³": 4.4, "moment_μB": 0.0}, "host_atoms_displaced_over_1_Å_at_the_start": {"C": 2}, "rise_in_the_cell's_pressure_on_insertion_GPa": 1.8, "estimated_change_at_a_relaxed_volume_eV": {"solution_energy": 0.01, "barrier": -0.02}, "at_the_top": {"neighbours": {"C": {"count": 1, "shortest_Å": 2.3, "mean_Å": 2.3}, "N": {"count": 1, "shortest_Å": 1.89, "mean_Å": 1.89}, "Ta": {"count": 5, "shortest_Å": 2.56, "mean_Å": 2.8}}, "charge_e": 1.62, "volume_Å³": 8.7, "moment_μB": 0.0, "atoms_near": "N 0.32 0.31 1.84; C 0.85 -2.10 -0.44; C -2.37 0.04 0.57; Ta -1.31 1.50 1.61; Ta -0.38 -1.19 -2.25; Ta 2.26 -0.81 -1.46; Ta 1.83 -1.01 1.91; C 1.86 2.41 0.33; N 1.07 0.31 -2.91; Ta 1.58 2.13 -1.86; N -1.83 0.44 -2.65; N -2.12 -2.12 -1.48; Ta -1.79 2.57 -1.39; Ta 1.92 1.74 2.34; Ta -0.85 -3.38 -0.41"}, "moving_most_across_the_top": "the guest", "at_the_end": {"neighbours": {"C": {"count": 1, "shortest_Å": 1.97, "mean_Å": 1.97}, "N": {"count": 1, "shortest_Å": 1.94, "mean_Å": 1.94}, "Ta": {"count": 8, "shortest_Å": 2.58, "mean_Å": 2.74}}, "charge_e": 1.39, "volume_Å³": 7.9, "moment_μB": 0.0}, "jump_Å": 3.19, "neighbours_left_behind": 10, "other_atoms_that_moved_over_1_Å": [], "band": [[0.0, 0.0], [0.0, 0.42], [0.4, 0.64], [0.7, 1.4], [1.3, 1.81], [2.4, 2.55], [3.1, 1.7], [3.2, 1.88], [3.2, 1.84], [3.2, 1.97], [3.2, 1.78]], "band's_warnings": ["neb_end_point"], "other_bands'_tops_eV": ["2.55", "2.55", "2.69 (unfinished)", "2.70 (unfinished)", "2.73 (unfinished)", "3.42 (unfinished)", "3.66 (unfinished)"], "moved_with_spin": false, "rise_in_the_cell's_pressure_from_start_to_top_GPa": 0.63}}, {"cell": 2, "solution_energy_eV": {"PBEsol": 0.76, "RPBE": 0.89}, "barrier_eV": {"PBEsol": 1.62, "RPBE": 1.42}, "top_over_the_element_eV": {"PBEsol": 2.38, "RPBE": 2.31}, "end_over_start_eV": {"PBEsol": 0.98, "RPBE": 0.74}, "log10_of_the_hop's_rate_per_s": {"100 °C": {"r²SCAN": -7.6, "PBEsol": -8.9, "RPBE": -6.2, "spread": 2.7}, "400 °C": {"r²SCAN": 1.8, "PBEsol": 1.1, "RPBE": 2.5, "spread": 1.4}}, "in_r²SCAN": {"start's_distance_from_the_void_Å": 0.1, "at_the_start": {"neighbours": {"N": {"count": 1, "shortest_Å": 1.95, "mean_Å": 1.95}, "Ta": {"count": 7, "shortest_Å": 2.6, "mean_Å": 2.79}}, "charge_e": 1.25, "volume_Å³": 8.8, "moment_μB": 0.0, "atoms_near": "N -0.10 0.18 1.94; C -1.62 -0.57 -1.92; Ta -2.17 -1.42 0.06; Ta -1.54 1.53 -1.48; Ta 2.12 -1.13 -1.05; N 2.44 -0.33 1.03; Ta 1.33 1.72 1.59; C -0.03 2.77 -0.01; Ta 1.41 1.91 -1.54; N -0.61 -2.50 1.44; Ta 1.31 -1.66 2.07; C -1.46 2.80 0.46; Ta 0.24 -0.55 -3.15; N 0.78 -2.44 -2.14; Ta -2.07 1.46 2.22; Ta 0.19 -3.41 -0.36; C -0.03 1.73 -3.03; N -2.93 -0.47 1.94"}, "host_atoms_displaced_over_1_Å_at_the_start": {}, "rise_in_the_cell's_pressure_on_insertion_GPa": 1.79, "estimated_change_at_a_relaxed_volume_eV": {"solution_energy": 0.01, "barrier": -0.04}, "at_the_top": {"neighbours": {"C": {"count": 2, "shortest_Å": 2.07, "mean_Å": 2.1}, "N": {"count": 1, "shortest_Å": 1.8, "mean_Å": 1.8}, "Ta": {"count": 6, "shortest_Å": 2.49, "mean_Å": 2.86}}, "charge_e": 1.63, "volume_Å³": 7.7, "moment_μB": 0.0, "atoms_near": "N 0.67 -0.50 1.60; C -0.71 1.94 -0.13; C 0.75 1.90 -0.59; Ta -0.76 0.80 -2.23; Ta -1.28 -2.15 -0.77; Ta 2.19 1.04 1.10; N -2.16 -1.16 1.16; Ta -1.80 0.74 2.06; C -0.89 -1.24 -2.70; N 0.21 -3.10 0.64; Ta 2.20 1.15 -2.12; N 3.11 -0.97 0.36; Ta -0.79 -2.25 2.27; Ta 2.06 -2.32 1.45; Ta -3.45 -0.23 -0.30; C 1.18 2.18 2.58; Ta 0.32 3.40 1.09"}, "moving_most_across_the_top": "the guest", "at_the_end": {"neighbours": {"C": {"count": 1, "shortest_Å": 2.01, "mean_Å": 2.01}, "N": {"count": 2, "shortest_Å": 1.88, "mean_Å": 2.02}, "Ta": {"count": 7, "shortest_Å": 2.56, "mean_Å": 2.87}}, "charge_e": 1.76, "volume_Å³": 6.7, "moment_μB": 0.0}, "jump_Å": 2.15, "neighbours_left_behind": 4, "other_atoms_that_moved_over_1_Å": ["Ta 1.4"], "band": [[0.0, 0.0], [0.2, 0.12], [0.7, 0.85], [1.2, 1.46], [1.6, 1.14], [1.9, 0.78], [2.1, 0.64]], "other_bands'_tops_eV": ["1.46", "2.64 (unfinished)", "3.36 (unfinished)"], "moved_with_spin": false, "rise_in_the_cell's_pressure_from_start_to_top_GPa": 0.97}}, {"cell": 3, "doubts": ["Some of these results are doubtful; see the notes after them."], "solution_energy_eV": {"r²SCAN": -0.55, "PBEsol": -0.84, "RPBE": -0.46}, "barrier_eV": {"r²SCAN": 2.04, "PBEsol": 1.61, "RPBE": 1.8}, "top_over_the_element_eV": {"r²SCAN": 1.48, "PBEsol": 0.77, "RPBE": 1.35}, "end_over_start_eV": {"r²SCAN": 1.02, "PBEsol": 0.73, "RPBE": 0.99}, "log10_of_the_hop's_rate_per_s": {"100 °C": {"r²SCAN": -14.6, "PBEsol": -8.9, "RPBE": -11.5, "spread": 5.7}, "400 °C": {"r²SCAN": -2.1, "PBEsol": 1.1, "RPBE": -0.4, "spread": 3.2}}, "host_settled_by_eV": {"r²SCAN": 0.38}, "in_r²SCAN": {"start's_distance_from_the_void_Å": 0.3, "at_the_start": {"neighbours": {"C": {"count": 3, "shortest_Å": 2.17, "mean_Å": 2.27}, "N": {"count": 1, "shortest_Å": 2.12, "mean_Å": 2.12}, "Ta": {"count": 10, "shortest_Å": 2.71, "mean_Å": 2.96}}, "charge_e": 1.65, "volume_Å³": 7.0, "moment_μB": 0.0}, "host_atoms_displaced_over_1_Å_at_the_start": {"N": 1}, "rise_in_the_cell's_pressure_on_insertion_GPa": 0.89, "estimated_change_at_a_relaxed_volume_eV": {"solution_energy": -0.01, "barrier": 0.0}, "at_the_top": {"neighbours": {"N": {"count": 1, "shortest_Å": 1.94, "mean_Å": 1.94}, "Ta": {"count": 7, "shortest_Å": 2.66, "mean_Å": 2.89}}, "charge_e": 1.1, "volume_Å³": 11.6, "moment_μB": 0.0, "atoms_near": "N 1.44 -0.91 -0.92; C -0.80 -2.36 0.29; Ta -0.97 -1.22 2.16; C -1.99 1.15 -1.36; Ta 1.33 0.83 -2.21; Ta -2.63 0.65 0.63; Ta -0.77 2.72 -0.55; Ta 1.33 -2.62 0.47; N 2.55 1.62 -0.72; C -1.28 0.96 2.66; Ta 3.09 -0.16 0.36; Ta -0.44 -2.51 -1.82; C -0.52 -0.71 -3.01; N 2.27 1.29 2.13; N -0.14 3.10 1.38"}, "moving_most_across_the_top": "the guest", "at_the_end": {"neighbours": {"C": {"count": 1, "shortest_Å": 2.28, "mean_Å": 2.28}, "N": {"count": 3, "shortest_Å": 1.97, "mean_Å": 2.0}, "Ta": {"count": 8, "shortest_Å": 2.72, "mean_Å": 3.04}}, "charge_e": 1.92, "volume_Å³": 7.6, "moment_μB": 0.0}, "jump_Å": 2.52, "neighbours_left_behind": 9, "other_atoms_that_moved_over_1_Å": ["Ta 2.3"], "band": [[0.0, 0.0], [0.1, 0.54], [0.1, 1.44], [0.1, 1.58], [0.0, 1.37], [0.1, 1.65], [0.9, 2.06], [1.8, 1.84], [2.2, 1.48], [2.5, 1.36], [2.5, 1.08]], "other_bands'_tops_eV": ["2.06", "2.61 (unfinished)", "2.64 (unfinished)", "2.76 (unfinished)"], "moved_with_spin": false, "rise_in_the_cell's_pressure_from_start_to_top_GPa": -0.03}, "notes_on_the_results": {"doubts": ["The host settled by 0.4 eV around this guest, so its cell is no longer quite the one that other guests met."]}}, {"cell": 3, "doubts": ["Some of these results are doubtful; see the notes after them."], "solution_energy_eV": {"r²SCAN": 0.19, "PBEsol": -0.1, "RPBE": 0.26}, "barrier_eV": {"r²SCAN": 1.88, "PBEsol": 2.1, "RPBE": 1.75}, "top_over_the_element_eV": {"r²SCAN": 2.07, "PBEsol": 2.0, "RPBE": 2.01}, "end_over_start_eV": {"r²SCAN": 1.73, "PBEsol": 1.94, "RPBE": 1.61}, "log10_of_the_hop's_rate_per_s": {"100 °C": {"r²SCAN": -12.6, "PBEsol": -15.4, "RPBE": -10.7, "spread": 4.7}, "400 °C": {"r²SCAN": -1.0, "PBEsol": -2.6, "RPBE": 0.1, "spread": 2.7}}, "host_settled_by_eV": {"r²SCAN": 0.38}, "in_r²SCAN": {"start's_distance_from_the_void_Å": 0.4, "at_the_start": {"neighbours": {"N": {"count": 2, "shortest_Å": 1.84, "mean_Å": 1.92}, "Ta": {"count": 8, "shortest_Å": 2.56, "mean_Å": 2.84}}, "charge_e": null, "moment_μB": 0.0}, "host_atoms_displaced_over_1_Å_at_the_start": {"N": 1}, "rise_in_the_cell's_pressure_on_insertion_GPa": 1.1, "estimated_change_at_a_relaxed_volume_eV": {"solution_energy": -0.02, "barrier": -0.12}, "at_the_top": {"neighbours": {"C": {"count": 1, "shortest_Å": 1.99, "mean_Å": 1.99}, "N": {"count": 2, "shortest_Å": 1.85, "mean_Å": 1.94}, "Ta": {"count": 6, "shortest_Å": 2.59, "mean_Å": 2.82}}, "charge_e": 2.3, "volume_Å³": 4.6, "moment_μB": 0.0, "atoms_near": "N 0.34 1.12 1.44; C -0.76 0.37 -1.80; N 0.95 -1.80 0.13; Ta -2.52 0.14 -0.56; Ta 1.45 -0.79 2.06; Ta -0.24 -1.84 -1.94; C -1.74 -2.02 -0.48; N 2.72 0.37 0.87; Ta -1.34 2.31 1.27; Ta 2.64 -1.08 -0.84; C -0.59 -1.24 2.72; Ta 1.09 0.70 -2.78; N -0.65 3.35 -0.33; Ta -1.49 2.45 -1.97; Ta -2.26 -2.16 1.56"}, "moving_most_across_the_top": "the guest", "at_the_end": {"neighbours": {"C": {"count": 2, "shortest_Å": 2.18, "mean_Å": 2.21}, "N": {"count": 2, "shortest_Å": 1.92, "mean_Å": 1.96}, "Ta": {"count": 6, "shortest_Å": 2.52, "mean_Å": 2.83}}, "charge_e": 2.3, "volume_Å³": 4.3, "moment_μB": 0.0}, "jump_Å": 2.82, "neighbours_left_behind": 7, "other_atoms_that_moved_over_1_Å": ["Ta 2.2"], "band": [[0.0, 0.0], [0.1, 0.48], [0.1, 0.75], [0.3, 0.62], [0.6, 0.33], [0.9, 0.64], [1.4, 1.19], [1.8, 1.72], [2.3, 1.85], [2.6, 1.78], [2.8, 1.73]], "other_bands'_tops_eV": ["1.91", "2.70 (unfinished)", "2.73 (unfinished)", "2.75 (unfinished)", "2.79 (unfinished)", "2.89 (unfinished)"], "moved_with_spin": false, "rise_in_the_cell's_pressure_from_start_to_top_GPa": 1.76}, "notes_on_the_results": {"doubts": ["The host settled by 0.4 eV around this guest, so its cell is no longer quite the one that other guests met."]}}], "run_times": ["a search for paths on the learned potential PET-MAD-S 1.6 (113 atoms): 2,942 s on 16 vCPUs (Intel Xeon).", "r²SCAN relaxations and elastic bands in our DFT code, for a guest in a void, 20 runs (113 atoms): 37 to 163 s each on one H200.", "searches for saddles and their ends with a learned potential, and not DFT, 11 runs (113 atoms): 84 to 156 s each on one shared H100.", "searches for lower electronic states, and single points in r²SCAN, PBEsol and RPBE, in our DFT code, 10 runs (112 to 113 atoms): 37 to 127 s each on one H200.", "a search for paths on the learned potential PET-MAD-S 1.6, 6 runs (113 atoms): 1,678 to 4,533 s each on 4 vCPUs (AMD EPYC).", "r²SCAN relaxations and elastic bands in our DFT code, for a guest in a void, 6 runs (113 atoms): 18 to 91 s each on one H100.", "searches for lower electronic states, and single points in r²SCAN, PBEsol and RPBE, in our DFT code, 2 runs (112 to 113 atoms): 44 to 109 s each on one H100.", "r²SCAN relaxation of an element's crystal in our DFT code (1 atoms): 6 s on 8 vCPUs (AMD EPYC).", "PBEsol relaxation of an element's crystal in our DFT code (1 atoms): 5 s on 8 vCPUs (AMD EPYC).", "RPBE relaxation of an element's crystal in our DFT code (1 atoms): 6 s on 8 vCPUs (AMD EPYC)."]}